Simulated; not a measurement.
{"formula": "C9H14Br4", "space_group": "P-1", "property": "Bader charges", "method": {"name": "r²SCAN+rVV10, with Bader's analysis of the density", "program": "our DFT code", "known_error": "In our tests on over 100 crystals, our DFT code's and VASP's mean charges of an element differed by 0.01 e in the median, and by about 0.3 e at most, in perchlorates, where our DFT code's match a calculation with all the electrons."}, "notes": ["Sites are numbered by element in the order of the structure's list, and are given only where an element's atoms differ by 0.05 e or more.", "A Bader charge is not an oxidation state: in a salt it's usually smaller, and in an alloy it also counts how the atoms share the space.", "Our own script averages the atoms' charges, and gives any maximum of the density on a bond between two like atoms of a non-metal or metalloid to those atoms.", "The remaining notes are on the crystal's structure and ground state.", "In a crystal of molecules, the gap in r²SCAN+rVV10 was typically 35 to 45% narrower than by G₀W₀ in our tests."], "values": {"mean_charges_e": {"C": 0.02, "H": 0.02, "Br": -0.11}, "charges_of_unlike_sites_e": {"C1": 0.03, "C2": -0.01, "C3": 0.0, "C4": 0.02, "C5": 0.06, "C6": 0.02, "C7": 0.0, "C8": -0.02, "C9": 0.03, "H1": 0.02, "H2": 0.02, "H3": 0.06, "H4": 0.01, "H5": 0.02, "H6": 0.0, "H7": 0.02, "H8": 0.04, "H9": 0.02, "H10": 0.04, "H11": 0.01, "H12": 0.02, "H13": 0.01, "H14": -0.01, "Br1": -0.23, "Br2": -0.06, "Br3": -0.07, "Br4": -0.07}, "mean_basin_volumes_Å3": {"C": 7.8, "H": 6.2, "Br": 34.6}}, "structure": {"cell": {"a": 7.259, "b": 9.118, "c": 9.326, "alpha": 100.82, "beta": 91.84, "gamma": 99.24}, "sites": [["C", "2i", 0.0166, 0.2676, 0.253], ["C", "2i", 0.0511, 0.8337, 0.6413], ["C", "2i", 0.082, 0.7807, 0.9], ["C", "2i", 0.2476, 0.8315, 0.5927], ["C", "2i", 0.2876, 0.7597, 0.9147], ["C", "2i", 0.307, 0.6756, 0.5557], ["C", "2i", 0.3286, 0.612, 0.8197], ["C", "2i", 0.3488, 0.7695, 0.0751], ["C", "2i", 0.4198, 0.6318, 0.6775], ["H", "2i", 0.006, 0.3848, 0.3009], ["H", "2i", 0.002, 0.7139, 0.9704], ["H", "2i", 0.0318, 0.9502, 0.6811], ["H", "2i", 0.0719, 0.8991, 0.9422], ["H", "2i", 0.1651, 0.2655, 0.2395], ["H", "2i", 0.185, 0.5875, 0.5169], ["H", "2i", 0.2007, 0.5275, 0.7984], ["H", "2i", 0.2634, 0.8888, 0.5], ["H", "2i", 0.3422, 0.9053, 0.6803], ["H", "2i", 0.3776, 0.8564, 0.8848], ["H", "2i", 0.3955, 0.6753, 0.4631], ["H", "2i", 0.4249, 0.5634, 0.882], ["H", "2i", 0.466, 0.5249, 0.6326], ["H", "2i", 0.4525, 0.2836, 0.2948], ["Br", "2i", 0.1311, 0.2279, 0.5356], ["Br", "2i", 0.2296, 0.5928, 0.1496], ["Br", "2i", 0.2881, 0.9504, 0.2025], ["Br", "2i", 0.3774, 0.2175, 0.901]], "relaxed_in": "r²SCAN+rVV10", "starting_structure": "a measured one from the Crystallography Open Database"}, "ground_state": {"method": "r²SCAN+rVV10", "program": "our DFT code", "energy_above_hull_meV_per_atom": 92, "magnetic_order": "none"}, "run_times": {"this_property": ["Our DFT code, r²SCAN+rVV10 single point with Bader charges (54 atoms, 72 k-points): 31 s on 16 vCPUs (AMD EPYC)."]}}